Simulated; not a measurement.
{"formula": "Mg2Rh5ZnB2", "space_group": "P4/mbm", "property": "relaxed structure and formation energy", "method": {"name": "r²SCAN", "program": "dft", "known_error": "On alloys and other crystals with few anions or none in our tests, it missed measured formation enthalpies by 0.05 eV per atom and volumes by 1.5% on average. Its competing phases and elements may have used one too. Put on one zero, their energies agreed within 0.13 meV per atom in nine of ten, but about one magnetic run in fifty ended in another state."}, "notes": ["A learned potential took the relaxation's first steps, and DFT finished it. No distortion of lower symmetry was looked for, except any that an order of spins or orbitals brings, so the crystal may be unstable against one.", "The hull is built from a list of measured and predicted phases of these elements, in the same method. Most of those were relaxed by a learned potential and then loosely by DFT, which in a few left the potential's cell as it was.", "In our tests the cohesive energies of 22 transition metals missed by 0.4 eV per atom on average, and a compound carries its elements' errors in proportion.", "The states at the Fermi level are averaged over about 0.1 eV.", "A label such as Rh1 counts that element's sites, in the structure's order.", "Our list of phases has no other structure of this formula, so none was compared."], "values": {"formation_energy_eV_per_atom": -0.629, "energy_above_hull_meV_per_atom": 0, "cohesive_energy_eV_per_atom": 5.08, "band_gap_eV": 0.0, "states_at_fermi_level_per_eV_per_atom": 0.3, "unenhanced_sommerfeld_coefficient_mJ_per_K2_per_mol_of_atoms": 0.7, "density_g_per_cm3": 8.53, "volume_Å3_per_atom": 12.65, "magnetic_order": "none", "dimensions_of_bonding": 3, "is_polar": false, "nearest_neighbours_Å": {"Rh–B": 2.13, "Rh–Zn": 2.57, "Mg–B": 2.59}, "neighbours": {"Mg": "3 B (1 at 2.59 and 2 at 2.87 Å), 10 Rh (2 at 2.74, 4 at 2.80 and 4 at 2.90 Å) and 2 Mg at 2.91 Å", "Rh1": "4 B at 2.22 Å, 6 Rh (4 at 2.73 and 2 at 2.91 Å) and 4 Mg at 2.74 Å", "Rh2": "2 B at 2.13 Å (86° apart), 2 Zn at 2.57 Å, 6 Rh at 2.73 to 3.00 Å and 4 Mg (2 at 2.80 and 2 at 2.90 Å)", "Zn": "8 Rh at 2.57 Å and 2 Zn at 2.91 Å", "B": "6 Rh (4 at 2.13 and 2 at 2.22 Å) and 3 Mg (1 at 2.59 and 2 at 2.87 Å)"}, "shortest_distances_of_other_pairs_Å": {"Mg–Zn": 3.44}, "lowest_mixture_of_other_formulas": [{"formula": "Mg3Rh5B2", "space_group": "P4/mbm", "share_of_atoms": 0.667, "formation_energy_eV_per_atom": -0.598, "structure_is_from": "the Materials Project"}, {"formula": "Rh2ZnB", "space_group": "Cmcm", "share_of_atoms": 0.267, "formation_energy_eV_per_atom": -0.48, "structure_is_from": "OQMD"}, {"formula": "RhZn", "space_group": "Pm-3m", "share_of_atoms": 0.067, "formation_energy_eV_per_atom": -0.436, "structure_is_from": "the Materials Project"}], "energy_above_that_mixture_meV_per_atom": -74}, "structure": {"cell": {"a": 9.329, "c": 2.907}, "sites": [["Mg", "4g", 0.1761, 0.6761, 0], ["Rh", "2c", 0, 0.5, 0.5], ["Rh", "8j", 0.071, 0.2162, 0.5], ["Zn", "2a", 0, 0, 0], ["B", "4g", 0.3727, 0.8727, 0]], "relaxed_in": "r²SCAN", "before_relaxation": {"source": "a calculated one from the Materials Cloud three-dimensional crystals database, as copied in the data set Massive Atomic Diversity", "space_group": "P4/mbm", "cell": {"a": 9.291, "c": 2.889}, "sites": [["Mg", "4g", 0.1763, 0.6763, 0], ["Rh", "2c", 0, 0.5, 0.5], ["Rh", "8j", 0.0704, 0.2161, 0.5], ["Zn", "2a", 0, 0, 0], ["B", "4g", 0.3727, 0.8727, 0]]}}, "notes_on_the_results": {"notes": ["The formation energy is relative to hcp Mg, fcc Rh, hcp Zn and α-rhombohedral B.", "The relaxed crystal is itself among the listed phases, one from Alexandria.", "No lower state came from starting with parallel spins.", "Its electrons could fill whole bands, but these overlap the next by at least 1.67 eV."]}, "run_times": {"relaxation_and_ground_state": ["r²SCAN single point, 4 runs (20 atoms): from 14 s (126 k-points, light settings) to 23 s (126 k-points, spin-polarised, light settings) on 4 vCPUs (AMD EPYC), summing to 73 s.", "r²SCAN single point (20 atoms, 352 k-points): 10 s on 16 vCPUs (AMD EPYC).", "r²SCAN relaxation, 2 runs (20 atoms, 4 steps): 11 s (144 k-points) and 17 s (352 k-points) on 16 vCPUs (AMD EPYC).", "r²SCAN single point with band energies (20 atoms, 162 k-points, bands at 120 k-points): 17 s on 16 vCPUs (AMD EPYC).", "Together these used 20 vCPU-minutes."]}}